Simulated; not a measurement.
{"formula": "GeSCl2", "space_group": "Pnna", "property": "spin–orbit splittings at the band edges", "method": {"name": "r²SCAN with spin–orbit coupling", "program": "dft", "known_error": "In our tests on 11 semiconductors with no atom heavier than tellurium, r²SCAN's split-off energies were typically 5% under the measured ones (in Carrier and Wei, arXiv:cond-mat/0403409), while its gaps are usually too narrow, and its spin splittings have had only one test against measurement (Sakano et al., arXiv:1205.3005)."}, "notes": ["The bands, and so the gap, were made self-consistent with spin–orbit coupling, with no atom moved.", "The crystal has an inversion, which with time reversal keeps every level twofold, so no band's spins are split.", "Coordinates of k are in the reciprocal axes of the conventional cell.", "The remaining notes are on the crystal's structure and ground state.", "The gap of a halide in r²SCAN+rVV10 is typically 25 to 35% too narrow, by our tests."], "values": {"r²SCAN_gap_without_the_coupling_eV": 3.36, "r²SCAN_gap_with_the_coupling_eV": 3.36, "valence_top_at": "near k = (0.5, 0.46, 0.5)", "conduction_bottom_at": "Γ", "valence_spin_splitting_meV": 0, "valence_spin_splitting_coefficient_α_eV_Å": 0, "conduction_spin_splitting_meV": 0, "conduction_spin_splitting_coefficient_α_eV_Å": 0}, "structure": {"cell": {"a": 5.54, "b": 5.161, "c": 15.007}, "sites": [["Ge", "4c", 0.25, 0, 0.1731], ["S", "4d", 0.0007, 0.25, 0.25], ["Cl", "8e", 0.015, 0.7218, 0.4097]], "relaxed_in": "r²SCAN+rVV10", "starting_structure": "a calculated one from the Alexandria database"}, "ground_state": {"method": "r²SCAN+rVV10", "program": "dft", "energy_above_hull_meV_per_atom": 8, "magnetic_order": "none"}, "notes_on_the_results": {"notes": ["Without the coupling, neither edge is a threefold level that lies clear of the other bands, so no split-off energy is given."]}, "run_times": {"this_property": ["r²SCAN single point, 2 runs (16 atoms): 8 s (24 k-points) and 75 s (100 k-points) on 4 vCPUs (AMD EPYC).", "r²SCAN single point with band energies, 3 runs (16 atoms, 24 k-points): from 6 s (bands at 7 k-points) to 19 s (bands at 48 k-points) on 4 vCPUs, summing to 41 s.", "r²SCAN+SOC single point with band energies (16 atoms, 24 k-points, with a search for the band edges over many further k-points): 10 s on 16 vCPUs (AMD EPYC).", "Together these used 11 vCPU-minutes."]}}